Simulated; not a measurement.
{"formula": "Y5Si2Se2", "space_group": "Cmce", "property": "electric field gradients and quadrupole couplings", "method": {"name": "r²SCAN", "program": "dft", "known_error": "In our tests on 74 crystals, none a known magnet or with a U, 83 quadrupole couplings lay typically 10% from the measured ones, but small ones can be far off, and in four salts with nearly degenerate d orbitals Fe's Mössbauer splittings were mostly 1.6 to 3 times too large."}, "notes": ["The gradients are for atoms at rest. Vzz is the tensor's principal value of largest size. A site's number counts its element's sites in the structure's order.", "The gradients are those of the magnetic state, whose order, uneven filling of the orbitals or slight distortion can give a site a gradient or an asymmetry that the structure's symmetry forbids. Where it makes a site's atoms differ, the largest is given."], "caution": "Some of these results are doubtful; see the notes after them.", "values": {"sites": {"Y1": {"Vzz_1e21_V_per_m2": 10.6, "asymmetry": 0.07}, "Y2": {"Vzz_1e21_V_per_m2": 1.53, "asymmetry": 0.88}, "Si": {"Vzz_1e21_V_per_m2": 2.86, "asymmetry": 0.23}, "Se": {"Vzz_1e21_V_per_m2": 1.37, "asymmetry": 0.1, "Vzz_axis": "at 90° to its shortest bond (to Y)"}}}, "structure": {"cell": {"a": 14.573, "b": 7.613, "c": 7.619}, "sites": [["Y", "4a", 0, 0, 0], ["Y", "16g", 0.1321, 0.1678, 0.3338], ["Si", "8f", 0, 0.127, 0.6265], ["Se", "8d", 0.2023, 0, 0]], "relaxed_in": "r²SCAN", "starting_structure": "a calculated one from the Alexandria database"}, "ground_state": {"method": "r²SCAN", "program": "dft", "energy_above_hull_meV_per_atom": 102, "magnetic_order": "ferromagnetic", "kind_of_order_is_decided_in_this_method": false}, "notes_on_the_results": {"notes": ["Among the atoms of Se, Vzz lies along 2 different directions.", "By Löwdin's projections, Se's p orbital along the axis of Vzz holds 1.55 electrons, and the two across it 1.56 each on average. These counts move charge from anions to cations, so they compare only between sites with like neighbours, and to about 0.03 electron. In our tests an imbalance of under 0.2 electron followed the gradient poorly.", "At Y1, Y2 and Si, a coarser mesh of k-points may change the gradient by up to a quarter, or by 0.04 × 10²¹ V/m² where it is small.", "Where the asymmetry is near 1, Vzz's sign and axis say little.", "The remaining notes are on the crystal's structure and ground state.", "The magnetic order is undecided, since the lowest states are too close to rank with confidence. DFT often gives a metal weak moments that the real one lacks, so this one's may not be real."]}, "run_times": {"this_property": ["r²SCAN single point with electric field gradients, 2 runs (18 atoms, spin-polarised): 1.7 min (240 k-points) and 3.0 min (560 k-points) on 16 vCPUs (Intel Xeon).", "r²SCAN single point (18 atoms, 288 k-points, spin-polarised): 1.8 min on 16 vCPUs (Intel Xeon).", "Together these used 1.7 vCPU-hours."]}}